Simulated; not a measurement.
{"formula": "C14H10O5", "space_group": "C2/c", "property": "orbital make-up of the electronic states", "method": {"name": "r²SCAN+rVV10, with Löwdin's projections of the states", "program": "our DFT code", "known_error": "In our tests on 61 crystals, our DFT code and VASP agreed within 0.05 eV on a centre and 1 point on a share nine times in ten, but another choice of orbitals often changes a share by 10 to 60% of itself, and typically moves a centre by 0.1 eV, or by 0.3 for an early metal's d and 0.7 for a metal's p."}, "notes": ["Our DFT code projects the states on free atoms' orbitals, made orthogonal by Löwdin's method, and our own script averages over energy, so counts and shares are approximate.", "A shell's centre is the mean energy of the middle 80% of its filled states, over all its element's atoms, and its marks are the means around their 10% and 90% points. Its count includes its share of the bonds, so a formally empty shell has one too.", "Energies are from the valence-band top, and states are counted down to −12 eV. A shell may have gaps between its marks, so its centre is a mean and needn't be a level. Weight in a distant band can pull a mark far out, and the centre too.", "The shares of the highest filled and the lowest empty state are means over any states that are degenerate with them. Those within 0.3 eV can differ, since a flatter band nearby can outweigh that state.", "The rest of the states lies in shells that aren't named, such as most elements' outer s, or in no orbital, as between the atoms.", "The remaining notes are on the crystal's structure and ground state.", "In a crystal of molecules, the gap in r²SCAN+rVV10 was typically 35 to 45% narrower than by G₀W₀ in our tests."], "caution": "Some of these results are doubtful; see the notes after them.", "values": {"filled_shells": {"C 2p": {"electrons_per_atom": 2.7, "centre_eV": -4.95, "lower_mark_eV": -9.8, "upper_mark_eV": -1.0}, "H 1s": {"electrons_per_atom": 0.6, "centre_eV": -6.03, "lower_mark_eV": -10.3, "upper_mark_eV": -3.2}, "O 2p": {"electrons_per_atom": 4.6, "centre_eV": -4.36, "lower_mark_eV": -9.1, "upper_mark_eV": -1.4}}, "shares_within_0.3_eV_of_the_valence_band_top_percent": {"C 2p": 74, "O 2p": 24, "the rest": 1}, "shares_within_0.3_eV_of_the_conduction_band_bottom_percent": {"C 2p": 78, "O 2p": 17, "the rest": 5}, "shares_of_the_highest_filled_state_percent": {"C 2p": 74, "O 2p": 25, "the rest": 1}, "shares_of_the_lowest_empty_state_percent": {"C 2p": 77, "O 2p": 17, "the rest": 5}}, "structure": {"cell": {"a": 13.093, "b": 6.597, "c": 13.33, "beta": 104.22}, "sites": [["C", "8f", 0.0536, 0.2417, 0.0695], ["C", "8f", 0.067, 0.4752, 0.704], ["C", "8f", 0.0962, 0.4342, 0.1195], ["C", "8f", 0.1122, 0.2917, 0.7442], ["C", "8f", 0.1724, 0.4687, 0.5789], ["C", "8f", 0.184, 0.1958, 0.6995], ["C", "8f", 0.2159, 0.2853, 0.6176], ["H", "8f", 0.0451, 0.0275, 0.4391], ["H", "8f", 0.091, 0.2255, 0.8106], ["H", "8f", 0.1967, 0.456, 0.0163], ["H", "8f", 0.2164, 0.0512, 0.73], ["H", "8f", 0.2244, 0.2862, 0.4137], ["O", "4e", 0, 0.4232, 0.25], ["O", "8f", 0.0212, 0.1545, 0.3968], ["O", "8f", 0.0882, 0.8296, 0.4984]], "relaxed_in": "r²SCAN+rVV10", "starting_structure": "a measured one from the Crystallography Open Database"}, "ground_state": {"method": "r²SCAN+rVV10", "program": "our DFT code", "energy_above_hull_meV_per_atom": 220, "magnetic_order": "none"}, "notes_on_the_results": {"notes": ["What a shell has below the lowest energy that is counted, as in the 2s bands of N, O and F, is left out, so its count can be short. That limit may run through a band here, so the marks and centres of H 1s may depend on it.", "The remaining notes are on the crystal's structure and ground state.", "Its volume ends 8% smaller than in the measured structure from which it began. The calculation leaves out thermal and zero-point expansion."]}, "run_times": {"this_property": ["Our DFT code, r²SCAN+rVV10 single point with density of states (58 atoms, 75 k-points, 500-point k-mesh for the density of states): 3.5 min on 16 vCPUs (Intel Xeon)."]}}